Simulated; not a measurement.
{"material": "amorphous SiO₂/largely crystalline HfO₂ with an oxide layer of 75% W and 25% Rb", "family": "dipole layers between amorphous silica and largely crystalline hafnia", "design": {"dopant": "W", "codopant": "Rb", "share": 25}, "added_cations_1e14_per_cm2": {"Rb": 1.81, "W": 5.44}, "method": "Learned potentials made this structure. NEP89 quenched the two films, and PET-MAD relaxed them, and then, with every mass set to 25 u, melted the middle of the stack at 5000 K, held it at 3200 K for 4.5 ps, cooled it to 1400 K in 9 ps and then to 100 K, and relaxed it. r²SCAN at 500 eV (PAW, Γ point, dipole correction) then relaxed it for up to 12 steps, towards 0.12 eV/Å. Atoms tagged 0 stayed where the potentials put them, and those tagged 2 moved as one body. The undoped stacks' and crystalline oxides' values were calculated beforehand in the DFT code, with the same PAW files. A threshold shift is the vacuum step of a blank, which is the same stack with a layer of HfO₂, less this stack's.", "check_against_measurements": "This method missed its check: for six elements, differences between mean shifts were 0.32 V off, where 0.25 was allowed and predicting no change gives 0.44. That supports a large change's direction, and not its size. The other quantities are unchecked. No measured shift was compared for Rb. No measured shift was compared for W.", "limits": "There is no silicon channel, gate metal or fixed charge, and the layer was put at the interface by hand. The potentials have no explicit long-range electrostatics. PET-MAD's energies favour large dipoles more than r²SCAN's do, so it probably exaggerates differences between layers. The slab's free faces can set its gap. The melt's height is fixed by an assumed volume for each oxide, which the added thickness mostly repeats.", "note": "This is one small glass. Its step scatters from glass to glass by 0.6 to 1.2 V, depending on the layer, so only the mean of many is a prediction. A state's shares are as the DFT code divides it among the atoms, and another division would give other shares.", "zero_of_the_shifts": "The blank only adds HfO₂ to HfO₂, which should shift nothing, yet its vacuum step lies 0.26 ± 0.05 V from that of the stack with no layer, for an unknown cause. So the zero of these shifts is unsure by about that much, and those from the blank were mostly more negative than the measured ones.", "threshold_shift_of_all_cells_V": {"mean": -0.943, "standard_error": 0.091, "cells": 125, "mean_from_the_stack_with_no_layer": -0.665}, "r2SCAN": {"vacuum_step_hafnia_less_silica_eV": -0.64, "slab_gap_eV": 2.81, "highest_filled_state_shares": {"Si": 0.0, "O": 0.95, "Hf": 0.05, "W": 0.0, "Rb": 0.0}, "lowest_empty_state_shares": {"Si": 0.01, "O": 0.4, "Hf": 0.03, "W": 0.56, "Rb": 0.0}, "threshold_shift_V": -0.986, "largest_force_left_eV_per_angstrom": 0.092, "dopants": {"Rb": {"effective_coordination_number": 7.11, "oxygen_bond_angstrom": 3.026, "share_of_its_oxygens_on_Si": 0.12, "share_of_its_oxygens_on_Hf": 0.56}, "W": {"effective_coordination_number": 4.73, "oxygen_bond_angstrom": 1.851, "share_of_its_oxygens_on_Si": 0.1, "share_of_its_oxygens_on_Hf": 0.7}}, "Si_O_Si_bridges": 46, "oxygens_on_one_Si": 4, "O_O_bonds": 0}, "structure_from_the_learned_potentials": {"cell_angstrom": [10.5, 10.5, 30.0], "elements": "Si Si O O Si O O Si O Si Si Si O O O O Si Si O O O O Si O O O O O Si O Si O O O O O Si O Si O Si O O O O O O O O O Si O Si Si Si Si O Si O O O O O Si Si O O O O O O Si O O O O O O Hf O O O O O Hf O O Hf O Hf O O Hf O O O Hf Hf O Hf Hf O O Hf O O O O Hf Hf O Hf Hf Hf O O O O Hf O O O O O O O Hf O Hf Hf O O Hf O O O O Hf Hf Hf O Hf O O O O W O O W O W O W O O Rb O W O O O O O O O O O Rb O W", "tags": "100111101110010111010010101001011010100111000111111010001110000100111010112212212112222221111121121222211212222121211112221111112122212121211122111111111111111111111111111", "positions_angstrom": [[8.362, 4.435, 12.272], [10.06, 7.42, 6.125], [2.42, 7.739, 7.263], [3.71, 7.972, 9.541], [10.179, 0.393, 12.465], [0.717, 3.259, 9.461], [6.052, 4.887, 10.212], [6.4, 3.985, 6.671], [5.135, 10.341, 10.249], [0.483, 3.024, 13.39], [7.479, 9.929, 11.991], [7.18, 6.887, 5.818], [9.618, 8.591, 7.176], [4.072, 1.123, 12.482], [2.889, 2.609, 8.187], [1.874, 7.46, 11.333], [1.017, 2.286, 10.739], [7.5, 4.793, 9.496], [6.654, 5.325, 5.728], [7.244, 4.002, 13.33], [2.307, 5.9, 5.467], [6.117, 7.909, 5.088], [4.679, 4.777, 11.05], [0.992, 3.598, 6.661], [3.746, 4.187, 9.896], [8.722, 7.001, 5.259], [9.892, 7.693, 10.831], [6.251, 1.048, 8.235], [8.091, 9.01, 7.541], [4.591, 3.714, 12.264], [3.432, 8.661, 8.113], [2.076, 1.114, 10.305], [8.749, 10.3, 12.895], [0.709, 1.144, 8.109], [8.306, 3.94, 10.674], [4.889, 4.062, 7.241], [8.413, 7.127, 11.006], [2.571, 5.163, 7.942], [4.986, 8.916, 5.713], [0.646, 9.625, 12.226], [1.61, 0.172, 9.052], [0.89, 9.357, 9.636], [0.806, 8.001, 5.221], [0.138, 6.085, 6.886], [6.625, 2.439, 6.09], [6.076, 10.096, 12.74], [7.486, 0.566, 10.795], [8.391, 6.064, 12.221], [10.19, 1.409, 11.184], [9.775, 3.969, 12.945], [3.467, 7.635, 11.1], [2.778, 10.134, 8.106], [0.715, 8.536, 11.021], [1.266, 2.675, 7.996], [3.678, 4.028, 8.307], [6.469, 0.862, 6.61], [4.23, 6.272, 11.527], [4.73, 10.287, 11.854], [7.498, 8.391, 11.448], [7.447, 4.266, 7.87], [7.717, 10.283, 6.554], [4.834, 8.659, 7.319], [3.55, 8.438, 5.026], [6.575, 0.125, 9.525], [1.484, 5.181, 6.716], [7.299, 7.582, 7.304], [1.518, 3.042, 12.106], [7.546, 9.426, 8.984], [8.067, 6.326, 9.621], [5.354, 0.035, 5.685], [3.862, 8.926, 11.998], [2.321, 7.546, 5.648], [2.646, 9.539, 19.31], [7.107, 7.881, 17.592], [3.673, 4.373, 24.923], [6.119, 7.867, 24.97], [5.428, 9.664, 19.214], [6.438, 6.115, 23.158], [7.555, 0.867, 23.438], [2.585, 4.55, 21.306], [3.718, 6.112, 22.962], [10.029, 1.518, 16.371], [0.424, 6.179, 19.384], [8.972, 9.615, 22.961], [7.556, 4.366, 23.444], [8.926, 7.867, 24.919], [3.672, 0.868, 24.913], [2.307, 7.864, 23.44], [6.114, 0.862, 24.963], [9.378, 5.954, 20.839], [10.366, 0.831, 21.192], [5.443, 6.248, 19.206], [9.357, 9.527, 20.919], [10.42, 7.798, 20.991], [8.92, 0.869, 24.915], [5.162, 7.884, 21.075], [1.712, 4.504, 19.231], [10.22, 6.115, 24.547], [2.866, 6.53, 19.191], [2.307, 4.366, 23.444], [4.972, 9.613, 24.542], [6.437, 2.617, 23.156], [1.192, 9.616, 23.16], [1.347, 0.738, 19.649], [10.469, 4.154, 20.643], [6.117, 4.362, 24.974], [7.936, 6.098, 19.472], [8.966, 2.62, 22.962], [4.969, 6.114, 24.55], [2.304, 0.867, 23.443], [3.717, 2.623, 22.964], [6.521, 4.457, 19.592], [7.558, 7.865, 23.444], [4.009, 2.775, 20.806], [1.188, 6.114, 23.153], [7.689, 1.086, 21.118], [3.93, 4.279, 19.276], [0.2, 9.503, 19.349], [3.941, 9.56, 20.865], [8.924, 4.373, 24.92], [3.72, 9.613, 22.958], [1.187, 2.616, 23.153], [2.541, 7.862, 21.258], [2.231, 2.557, 19.649], [10.067, 1.742, 18.968], [10.448, 4.05, 17.666], [6.534, 4.057, 15.241], [7.923, 4.29, 21.306], [10.219, 9.614, 24.549], [4.027, 6.085, 20.87], [0.869, 7.863, 24.97], [0.863, 0.867, 24.972], [4.969, 2.615, 24.549], [5.296, 4.461, 21.273], [0.867, 4.363, 24.97], [5.764, 2.514, 19.59], [3.676, 7.866, 24.912], [4.131, 5.435, 17.627], [10.218, 2.616, 24.547], [6.726, 7.844, 19.708], [5.001, 0.828, 20.983], [9.252, 2.595, 20.814], [6.443, 9.614, 23.15], [8.966, 6.117, 22.962], [4.589, 7.072, 16.399], [7.136, 1.103, 18.049], [1.332, 7.89, 19.424], [1.288, 7.91, 17.692], [5.878, 4.481, 17.238], [4.329, 2.564, 13.781], [1.375, 10.225, 15.252], [6.346, 7.422, 16.059], [2.356, 4.741, 17.303], [1.299, 1.366, 15.747], [8.193, 3.303, 19.032], [7.918, 7.834, 21.362], [3.898, 9.823, 16.65], [8.135, 3.33, 16.23], [6.521, 0.668, 19.621], [0.148, 1.409, 13.65], [7.846, 9.633, 19.618], [3.077, 1.783, 14.864], [2.536, 0.695, 21.326], [4.493, 4.126, 14.804], [7.144, 6.037, 15.199], [6.36, 8.829, 15.094], [1.92, 1.23, 17.402], [1.051, 3.29, 14.859], [0.544, 6.062, 15.616], [5.848, 2.034, 14.459], [9.259, 2.789, 17.56]]}, "structure_after_r2SCAN": {"cell_angstrom": [10.5, 10.5, 30.0], "elements": "Si Si O O Si O O Si O Si Si Si O O O O Si Si O O O O Si O O O O O Si O Si O O O O O Si O Si O Si O O O O O O O O O Si O Si Si Si Si O Si O O O O O Si Si O O O O O O Si O O O O O O Hf O O O O O Hf O O Hf O Hf O O Hf O O O Hf Hf O Hf Hf O O Hf O O O O Hf Hf O Hf Hf Hf O O O O Hf O O O O O O O Hf O Hf Hf O O Hf O O O O Hf Hf Hf O Hf O O O O W O O W O W O W O O Rb O W O O O O O O O O O Rb O W", "tags": "100111101110010111010010101001011010100111000111111010001110000100111010112212212112222221111121121222211212222121211112221111112122212121211122111111111111111111111111111", "positions_angstrom": [[8.504, 4.407, 12.173], [10.06, 7.42, 6.125], [2.42, 7.739, 7.263], [3.725, 7.992, 9.536], [10.184, 0.389, 12.413], [0.729, 3.264, 9.447], [6.137, 4.865, 10.239], [6.4, 3.985, 6.671], [5.148, 10.333, 10.237], [0.59, 2.982, 13.338], [7.489, 9.907, 12.009], [7.18, 6.887, 5.818], [9.618, 8.591, 7.176], [4.232, 1.226, 12.441], [2.889, 2.609, 8.187], [1.902, 7.461, 11.318], [1.032, 2.269, 10.704], [7.555, 4.804, 9.47], [6.654, 5.325, 5.728], [7.358, 3.883, 13.141], [2.307, 5.9, 5.467], [6.117, 7.909, 5.088], [4.738, 4.846, 11.025], [0.992, 3.598, 6.661], [3.805, 4.233, 9.881], [8.722, 7.001, 5.259], [9.927, 7.653, 10.767], [6.251, 1.048, 8.235], [8.091, 9.01, 7.541], [4.629, 3.842, 12.274], [3.432, 8.661, 8.113], [2.091, 1.096, 10.283], [8.757, 10.334, 12.886], [0.709, 1.144, 8.109], [8.456, 3.954, 10.568], [4.889, 4.062, 7.241], [8.445, 7.119, 10.972], [2.571, 5.163, 7.942], [4.986, 8.916, 5.713], [0.622, 9.599, 12.186], [1.606, 0.163, 9.04], [0.896, 9.341, 9.607], [0.806, 8.001, 5.221], [0.138, 6.085, 6.886], [6.625, 2.439, 6.09], [6.072, 10.03, 12.744], [7.474, 0.556, 10.814], [8.455, 6.036, 12.165], [10.194, 1.401, 11.126], [9.901, 3.977, 12.921], [3.488, 7.684, 11.097], [2.778, 10.134, 8.106], [0.727, 8.516, 10.988], [1.266, 2.675, 7.996], [3.678, 4.028, 8.307], [6.469, 0.862, 6.61], [4.305, 6.346, 11.494], [4.754, 10.324, 11.841], [7.545, 8.382, 11.439], [7.447, 4.266, 7.87], [7.717, 10.283, 6.554], [4.834, 8.659, 7.319], [3.55, 8.438, 5.026], [6.586, 0.124, 9.527], [1.484, 5.181, 6.716], [7.299, 7.582, 7.304], [1.58, 3.023, 12.032], [7.565, 9.435, 8.984], [8.067, 6.352, 9.579], [5.354, 0.035, 5.685], [3.826, 9.0, 11.985], [2.321, 7.546, 5.648], [3.108, 9.395, 18.986], [7.694, 7.842, 17.289], [4.194, 4.278, 24.601], [6.639, 7.772, 24.649], [5.883, 9.529, 18.917], [6.959, 6.021, 22.837], [8.076, 0.773, 23.116], [3.084, 4.46, 20.969], [4.238, 6.017, 22.64], [10.419, 1.205, 16.202], [0.923, 6.052, 19.078], [9.493, 9.52, 22.64], [8.076, 4.272, 23.123], [9.447, 7.773, 24.597], [4.193, 0.773, 24.592], [2.827, 7.77, 23.118], [6.634, 0.768, 24.642], [9.872, 5.859, 20.515], [10.885, 0.749, 20.923], [5.925, 6.184, 18.864], [9.833, 9.481, 20.588], [10.919, 7.731, 20.606], [9.44, 0.775, 24.593], [5.683, 7.779, 20.783], [2.204, 4.404, 18.914], [10.741, 6.02, 24.226], [3.361, 6.519, 18.819], [2.828, 4.272, 23.123], [5.492, 9.518, 24.22], [6.958, 2.523, 22.834], [1.713, 9.521, 22.838], [1.854, 0.632, 19.36], [10.955, 4.036, 20.311], [6.638, 4.268, 24.652], [8.434, 5.997, 19.144], [9.486, 2.526, 22.64], [5.49, 6.019, 24.228], [2.824, 0.772, 23.121], [4.237, 2.528, 22.642], [6.992, 4.381, 19.272], [8.079, 7.77, 23.122], [4.494, 2.714, 20.492], [1.708, 6.02, 22.831], [8.2, 0.983, 20.789], [4.4, 4.223, 18.925], [0.665, 9.458, 19.024], [4.414, 9.417, 20.546], [9.445, 4.278, 24.598], [4.24, 9.518, 22.636], [1.707, 2.521, 22.831], [3.061, 7.748, 20.966], [2.734, 2.456, 19.324], [10.51, 1.579, 18.71], [10.953, 3.85, 17.392], [7.01, 3.888, 15.162], [8.431, 4.199, 20.987], [10.74, 9.52, 24.227], [4.5, 6.031, 20.533], [1.389, 7.768, 24.648], [1.383, 0.772, 24.65], [5.489, 2.521, 24.227], [5.768, 4.405, 20.938], [1.388, 4.268, 24.648], [6.24, 2.434, 19.341], [4.196, 7.771, 24.591], [4.604, 5.366, 17.269], [10.738, 2.521, 24.225], [7.218, 7.75, 19.394], [5.491, 0.705, 20.656], [9.742, 2.499, 20.539], [6.963, 9.519, 22.829], [9.486, 6.023, 22.64], [5.234, 7.005, 16.053], [7.354, 0.95, 17.676], [1.771, 7.812, 19.058], [1.578, 7.808, 17.353], [6.412, 4.338, 17.091], [4.639, 2.648, 13.75], [1.92, 10.213, 14.857], [7.005, 7.273, 15.764], [2.81, 4.714, 16.981], [1.663, 1.251, 15.56], [8.642, 3.153, 18.715], [8.443, 7.745, 21.02], [4.927, 10.165, 16.161], [8.644, 3.068, 15.927], [6.954, 0.562, 19.329], [0.224, 1.381, 13.572], [8.302, 9.575, 19.291], [3.423, 1.912, 14.846], [3.055, 0.582, 21.002], [4.934, 4.152, 14.836], [7.829, 5.783, 15.125], [7.196, 8.557, 14.646], [2.351, 1.026, 17.176], [1.274, 3.184, 14.762], [0.711, 5.968, 15.492], [6.138, 1.959, 14.374], [9.743, 2.61, 17.324]]}, "run_times": ["melt and quench of 2 cells with the learned potential PET-MAD, 64 runs (171 atoms): 2,789 to 5,677 s each on 4 vCPUs (AMD EPYC, Intel Xeon).", "r²SCAN relaxation, 128 runs (171 atoms): 146 to 1,477 s each on 16 vCPUs (AMD EPYC, Intel Xeon).", "HSE06 single point, 4 runs (171 atoms): 483 to 1,180 s each on 16 vCPUs (AMD EPYC, Intel Xeon)."]}